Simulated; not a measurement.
{"formula": "IrO2", "space_group": "P4_2/mnm", "property": "relaxed structure and ground state", "method": {"name": "rev-vdW-DF2", "program": "VASP 6.6.1", "in_general": "The crystal is relaxed with density functional theory in VASP, a plane-wave PAW code, using rev-vdW-DF2, a nonlocal van der Waals functional, with spin. DFT starts from a learned potential's guess (PET-MAD or PET-OMat) where that lies near the starting structure, and from the starting structure too where the guess goes far. A few collinear magnetic orders are tried wherever a moment survives, and the relaxation keeps the starting symmetry unless such an order lowers it. All this is at 0 K, for perfectly ordered crystals, without zero-point energy, spin–orbit coupling or a Hubbard U. VASP gives the energies, forces and stresses, and our own optimiser moves the atoms and the cell, with the stress corrected for the finite cutoff."}, "structure": {"cell": {"a": 4.502, "c": 3.177}, "sites": [["Ir", "2a", 0, 0, 0], ["O", "4f", 0.3087, 0.3087, 0]], "relaxed_in": "rev-vdW-DF2", "starting_structure": "a measured one from the Crystallography Open Database", "before_relaxation": {"space_group": "P4_2/mnm", "cell": {"a": 4.505, "c": 3.159}, "sites": [["Ir", "2a", 0, 0, 0], ["O", "4f", 0.3077, 0.3077, 0]]}}, "values": {"volume_Å3_per_atom": 10.73, "density_g_per_cm3": 11.56, "formation_energy_eV_per_atom": -0.935, "band_gap_eV": 0.0, "magnetic_order": "none"}, "measured": ["Measured at an unlisted temperature: a = 4.505 Å and c = 3.159 Å (Bolzan et al., Acta Crystallographica B, 1997; COD 2101854). The relaxed volume is 0.4% larger. In the measured cell, the relaxed fractional coordinates put every atom within 0.01 Å of its measured place."], "notes_on_the_results": {"notes": ["Relaxed IrO₂: space group P4_2/mnm, 6 atoms in the primitive cell, 10.73 Å³ per atom, 11.56 g/cm³", "Neighbours: Ir has 6 O (2 at 1.97 and 4 at 2.00 Å) [IrO₆ octahedron, angles 75 to 105°]. O has 3 Ir (1 at 1.97 and 2 at 2.00 Å). The shortest Ir–Ir distance is 3.18 Å.", "Formation energy: −0.935 eV per atom, from fcc Ir (space group Fm-3m) and O₂ molecules.", "Magnetism: no moments. No lower state came from starting with parallel or opposed spins.", "Band gap (rev-vdW-DF2): none, so it is a metal. The density of states at the Fermi level, averaged over about 0.1 eV, is 0.49 per eV per atom."]}, "run_times": {"this_calculation": ["VASP, rev-vdW-DF2 single point, 10 runs: from 14 s (6 atoms, 192 k-points, light settings) to 89 s (12 atoms, 96 k-points, spin-polarised, light settings) on 16 vCPUs, summing to 7.8 min.", "The learned potential PET-OMat, finite-difference Hessian to precondition DFT's relaxation (6 atoms): 9 s on 4 vCPUs (AMD EPYC).", "VASP, rev-vdW-DF2 relaxation (6 atoms, 300 k-points, 3 steps): 67 s on 16 vCPUs (AMD EPYC).", "VASP, rev-vdW-DF2 single point with band energies (6 atoms, 648 k-points, bands at 183 k-points): 58 s on 16 vCPUs (Intel Xeon).", "Together these used 2.6 vCPU-hours."]}}